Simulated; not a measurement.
{"formula": "Cs2LiAcCl6", "space_group": "Fm-3m", "property": "band gap", "method": {"name": "HSE06, without phonons or spin–orbit coupling, but for the values that name the coupling", "program": "dft"}, "notes": ["The change that spin–orbit coupling makes to the gap is from HSE06 made self-consistent with it."], "structure": {"cell": {"a": 10.767}, "sites": [["Cs", "8c", 0.25, 0.25, 0.25], ["Li", "4a", 0, 0, 0], ["Ac", "4b", 0.5, 0.5, 0.5], ["Cl", "24e", 0.2362, 0, 0]], "relaxed_in": "r²SCAN+rVV10", "starting_structure": "a guess, made by putting other elements into another crystal's structure, and relaxing or resizing it with learned potentials"}, "values": {"band_gap_eV": 6.62, "gap_type": "direct", "valence_top_at": "Γ", "conduction_bottom_at": "Γ", "least_direct_gap_eV": 6.62, "band_gap_with_spin_orbit_eV": 6.6, "least_direct_gap_with_spin_orbit_eV": 6.6}, "ground_state": {"method": "r²SCAN+rVV10", "program": "dft", "energy_above_hull_meV_per_atom": 44, "band_gap_eV": 5.94, "band_gap_with_spin_orbit_eV": 5.91, "magnetic_order": "none"}, "notes_on_the_results": {"on_the_method": {"known_error": "In our tests on 19 halides to which it gave over 6 eV, HSE06 was 2 eV narrower than the measured gap on average."}}, "run_times": {"this_property": ["HSE06 single point with band energies (10 atoms, 16 k-points, bands at 2 k-points): 15 s on 16 vCPUs (Intel Xeon).", "HSE06 single point (10 atoms, 16 k-points): 13 s on 16 vCPUs (Intel Xeon).", "HSE06+SOC single point (10 atoms, 16 k-points): 90 s on 32 vCPUs (Intel Xeon).", "Together these used 55 vCPU-minutes."]}}